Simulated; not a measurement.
{"property": "capture of carriers at a defect's level", "host": "silicon", "formula": "Si", "space_group": "Fd-3m", "defect": "Zn on a site of Si next to an interstitial Si", "symbol": "Zn_Si–Si_i", "level": "(+1/0)", "series": ["Capture at the levels of Zn_Si–Si_i in silicon", "Capture at the (+1/0) level of Zn_Si in silicon, alone and with a neighbouring defect", "Capture at the (+1/0) level of Si_i in silicon, alone and with a neighbouring defect"], "method": "Every value is calculated by DFT, and not measured, in our plane-wave PAW DFT code. Each is under its method's name: the screened hybrid HSE06; DD-r²SCAN, which is r²SCAN with a share of 1/ε∞ = 0.089 of unscreened exact exchange; the middle-range hybrid HISS; or plain r²SCAN, whose gap is too narrow. The cell has 216 sites, on r²SCAN's lattice, with a shifted 2×2×2 k-mesh and smooth cutoffs centred on 300 eV (HSE06 and HISS) and 360 eV (DD-r²SCAN and r²SCAN). Each charge's start came from a search of many sites, shapes and spins in r²SCAN and HSE06, on an earlier build. HSE06 relaxed those starts. To find two states that a downhill path joins, one charge's structure is then given the other charge and relaxed. Each method relaxed both states at those spins, and followed each along the line through the minima, with closed shells kept unpolarised. Lower electronic states were searched for at both minima's structures, and not at the other points. The points take a looser SCF tolerance than the default, which moved a test's energy by under 0.2 meV. Where the carrier leaves its orbital on the defect, the difference of the two curves is extended as a straight line. Levels have Kumagai and Oba's correction (Phys. Rev. B 89, 195205), and count from that method's own band edges. Cross-sections follow Alkauskas, Yan and Van de Walle (Phys. Rev. B 90, 075202), on each method's anharmonic curves. All take HSE06's electron–phonon coupling with the bands within 26 meV of the edge, uncorrected for the cell's charge, and a point charge's Sommerfeld factor at HSE06's harmonic mean mass. That analysis is by our own code. There is no spin–orbit coupling, dispersion term, vibrational entropy or narrowing of the gap by vibrations.", "lab_check": {"result": "This kind missed most of the marks that were set before it was compared with measurements. Only its levels passed. The figures are HSE06's, mostly for Si, Ge and GaN, and no gate oxide or silicon nitride was checked.", "levels": "Passed in HSE06 and DD-r²SCAN, and missed in the other two. 55 of 57 were found, and missed by 0.13 eV on average (10% of the gap), and by up to 0.67. DD-r²SCAN's missed by 0.13, HISS's by 0.18 and r²SCAN's by 0.28. Differences within a host missed by 0.14 eV, which is 90% of their mean size, though those over 0.2 eV had the right sign in 93% of pairs. The only three in oxides (Ga₂O₃ and ZnO) were all about 0.4 eV too shallow (34 to 71% of their depth). HSE06's gaps of GaN and AlN are 8% too narrow, and the other hybrids' 5 to 16% too wide. Oxides' gaps may be further off.", "relaxation_energies": "Missed. 20 were too large by 0.17 eV on average (53% of the measured mean), as an offset and not a factor, and the other hybrids' were larger still. In GaN about 0.07 eV of that comes from how the measured ones are defined. Changes within a host were good to 28%, and those over 0.1 eV had the right sign in 96% of pairs. Ten phonon energies were 37% too low, largely as they leave out the ions beyond the cell.", "light": "Missed. All 16 energies were too low, by 0.45 eV on average (17%; DD-r²SCAN's missed by 12% and HISS's by 11%) and by up to 1.3 in ZnO, though changes over 0.2 eV within a host all had the right sign. Ten widths in GaN were within 11% on average, but their order was unreliable.", "cross_sections": "Missed badly. 30 of 44 got a value. The 16 that release under three times their relaxation energy were off by a median factor of 10, and by up to 10⁵. The other 14 were off by a median factor of about 6,000, and by up to 10¹⁰ or more, nearly all too low, as were all 7 at attractive centres.", "barriers": "Missed. The cross-sections' own had a value for only 11, which missed by 0.02 eV on average, or as much as their size. Of the 16 classical barriers on the curves, 8 were under 0.1 eV, and the rest were 0.12 to 2.3 eV. So a high barrier or a small cross-section here doesn't show that the real capture is slow."}, "known_error": "A random sample, of 69 levels of 25 defects, was repeated in HSE06 in a cell about twice as large, at one k-point. In gaps over 2 eV the levels moved by 0.3% of the gap on average, the relaxation energies by 1.5% of their mean and the barriers by 5% of theirs. In narrower gaps those were 1.3%, 7% and 27%, the last mostly in a few cases. Cross-sections typically moved under twofold, but at worst by over 10⁵ (in Ge). By the later, fuller set of those repeats, about one in nine distances between the minima, and one in seven Huang–Rhys factors, moved by 10% or more. Searching 26 crossings in all coordinates changed their barriers by about 20% of their mean, and lowered 5 by over 0.1 eV. In a small cell, VASP's HSE06 repeated 172 sums of the two relaxation energies to 0.3% of their mean in the wider gaps, and to 0.5% in the narrower. In one more it ended in another electronic state, and was 55% higher. A barrier that rests on an extended curve is rough. Searching 61 defects again, with three times the random moves, found a lower state at 7 of their 183 stable charges (4%).", "definitions": "Q is the mass-weighted distance along the straight line from the higher charge's minimum (x = 0) to the lower's (x = 1). A charge's relaxation energy is its energy at the other's structure above its own minimum. Its phonon energy is from the cell's curvature along Q about that minimum, and its Huang–Rhys factor counts the phonons in its relaxation. A barrier on the curves is the least classical energy at which the two states meet, with the carrier at its band's edge. Tunnelling or a crossing off the line can make a real activation energy far lower, and a repulsive centre's field adds to it. Marcus's is (released − λ)²/4λ, for the mean relaxation energy λ, where the two are within twofold. A capture is inverted if it releases more than the final charge's relaxation energy. Light's energies are vertical ones, between the level and that band's edge. They're given where they lie in the gap and both charges keep the carrier on the defect, and don't show that it glows. A width is at half height, for a Gaussian. It takes one vibration along the line for all those in the cell, and so is narrower than they would give wherever soft and stiff ones both take part. A cross-section is for direct capture by many phonons alone, into one final structure, and is the coefficient over √(3kT/m), with the density-of-states mass. It leaves out capture through excited or hydrogen-like states, other vibrations, Auger capture and light, so a real one can be far larger. The carrier is taken to be in its band, though many oxides trap holes by themselves. A host's atom between the sites, with an empty site beside it, has sometimes just swung aside by about 1 Å, with its bonds whole. A small v is a vacancy.", "notes_with_values_in_HSE06_unless_they_name_another_method": ["Some of these results are doubtful; see the notes after them."], "band_gap_eV": {"HSE06": 1.14, "DD-r²SCAN": 1.15, "HISS": 1.42, "r²SCAN": 0.77}, "level_above_valence_band_eV": {"HSE06": 0.72, "DD-r²SCAN": 0.66, "HISS": 0.97, "r²SCAN": 0.39}, "distance_between_the_minima_u½Å": {"HSE06": 0.27, "DD-r²SCAN": 0.27, "HISS": 0.26, "r²SCAN": 0.26}, "longest_move_of_an_atom_Å": {"HSE06": 0.01, "DD-r²SCAN": 0.01, "HISS": 0.01, "r²SCAN": 0.01}, "states": [{"charge": 1, "net_spin_μB": 1, "structure_in_HSE06": "One Zn lies between the sites, with 10 Si at 2.47 to 2.76 Å.", "relaxation_energy_eV": {"HSE06": 0.01, "DD-r²SCAN": 0.01, "HISS": 0.01, "r²SCAN": 0.01}, "phonon_energy_meV": {"HSE06": 34, "DD-r²SCAN": 35, "HISS": 36, "r²SCAN": 35}, "Huang_Rhys_factor": {"HSE06": 0.29, "DD-r²SCAN": 0.3, "HISS": 0.29, "r²SCAN": 0.27}}, {"charge": 0, "net_spin_μB": 0, "structure_in_HSE06": "One Zn lies between the sites, with 10 Si at 2.46 to 2.76 Å.", "relaxation_energy_eV": {"HSE06": 0.01, "DD-r²SCAN": 0.01, "HISS": 0.01, "r²SCAN": 0.01}, "phonon_energy_meV": {"HSE06": 34, "DD-r²SCAN": 35, "HISS": 36, "r²SCAN": 34}, "Huang_Rhys_factor": {"HSE06": 0.29, "DD-r²SCAN": 0.3, "HISS": 0.29, "r²SCAN": 0.27}}], "electron_capture": {"reaction": "Zn_Si–Si_i(+1) + e⁻ → Zn_Si–Si_i(0)", "centre": "attractive", "energy_released_eV": {"HSE06": 0.42, "DD-r²SCAN": 0.48, "HISS": 0.45, "r²SCAN": 0.38}, "barrier_on_the_curves_eV": {"HSE06": "over 2.5", "DD-r²SCAN": "over 2.5", "HISS": "over 2.5", "r²SCAN": "over 2.5"}, "Marcus's_barrier_eV": {"HSE06": "over 2.5", "DD-r²SCAN": "over 2.5", "HISS": "over 2.5", "r²SCAN": "over 2.5"}, "emitted_light_eV": {"HSE06": 0.41, "DD-r²SCAN": 0.47, "HISS": 0.44, "r²SCAN": 0.37}, "its_width_at_0_K_eV": {"HSE06": 0.04, "DD-r²SCAN": 0.04, "HISS": 0.04, "r²SCAN": 0.04}, "absorbed_light_that_frees_the_carrier_eV": {"HSE06": 0.43, "DD-r²SCAN": 0.49, "HISS": 0.46, "r²SCAN": 0.39}, "doubts_on_the_cross_section": "In HSE06 the capture releases over three times its relaxation energy, where one vibration gives far too little, and other routes usually take over. An attractive centre often captures much faster through its hydrogen-like states.", "direct_multiphonon_cross_section_at_300_K_cm²": {"HSE06": "under 1e-24", "DD-r²SCAN": "under 1e-24", "HISS": "under 1e-24", "r²SCAN": "under 1e-24"}, "in_HSE06": {"coupling_eV_per_u½Å": 0.023, "coupling_taken_at": "Zn_Si–Si_i(0)", "Sommerfeld_factor_at_300_K": 7.4}}, "hole_capture": {"reaction": "Zn_Si–Si_i(0) + h⁺ → Zn_Si–Si_i(+1)", "centre": "neutral", "energy_released_eV": {"HSE06": 0.72, "DD-r²SCAN": 0.66, "HISS": 0.97, "r²SCAN": 0.39}, "barrier_on_the_curves_eV": {"HSE06": "over 2.5", "DD-r²SCAN": "over 2.5", "HISS": "over 2.5", "r²SCAN": "over 2.5"}, "Marcus's_barrier_eV": {"HSE06": "over 2.5", "DD-r²SCAN": "over 2.5", "HISS": "over 2.5", "r²SCAN": "over 2.5"}, "emitted_light_eV": {"HSE06": 0.71, "DD-r²SCAN": 0.65, "HISS": 0.96, "r²SCAN": 0.38}, "its_width_at_0_K_eV": {"HSE06": 0.04, "DD-r²SCAN": 0.05, "HISS": 0.05, "r²SCAN": 0.04}, "absorbed_light_that_frees_the_carrier_eV": {"HSE06": 0.73, "DD-r²SCAN": 0.67, "HISS": 0.98, "r²SCAN": 0.4}, "doubts_on_the_cross_section": "In HSE06 the capture releases over three times its relaxation energy, where one vibration gives far too little, and other routes usually take over.", "direct_multiphonon_cross_section_at_300_K_cm²": {"HSE06": "under 1e-24", "DD-r²SCAN": "under 1e-24", "HISS": "under 1e-24", "r²SCAN": "under 1e-24"}, "in_HSE06": {"coupling_eV_per_u½Å": 0.0015, "coupling_taken_at": "Zn_Si–Si_i(+1)", "Sommerfeld_factor_at_300_K": 1.0}}, "agreement_between_methods": {"the_level_lies": {"in the gap's upper half": "HSE06, DD-r²SCAN, HISS and r²SCAN"}, "the_lower_barrier_on_the_curves_is": {"neither, within 0.05 eV or both too high": "HSE06, DD-r²SCAN, HISS and r²SCAN"}, "the_electron's_capture_is": {"inverted": "HSE06, DD-r²SCAN, HISS and r²SCAN"}, "the_hole's_capture_is": {"inverted": "HSE06, DD-r²SCAN, HISS and r²SCAN"}, "range_of_λ_among_the_hybrids_as_percent_of_its_mean": 5}, "atoms_in_HSE06": {"orbital_that_takes_the_carrier": "By Löwdin's projections at x = 0.5 and one k-point, which can make like atoms differ, it has 23% on Zn1 (mostly s), 5% on Si15 (mostly p), 5% on Si14 (mostly p) and 5% on Si16 (mostly p), and 13% on the half of the atoms that is furthest from the defect.", "bonds_and_near_distances_that_change_most_Å_from_+1_to_0": ["Si10–Zn1 2.764 → 2.755", "Si8–Zn1 2.762 → 2.755", "Si9–Zn1 2.763 → 2.755", "Si5–Si3 2.419 → 2.413", "Si6–Zn1 2.762 → 2.756", "Si3–Si7 2.419 → 2.413"], "columns": "atom | place at x = 0, in Å from the defect's middle | move to x = 1, in Å | moments at x = 0 and 1, in μB", "nearest_atoms": ["Zn1 | 0.00 0.00 0.00 | 0.00 0.00 0.00 | 0.17 0.00", "Si1 | -1.43 -1.42 -1.43 | 0.00 0.00 0.00 | 0.03 0.00", "Si2 | -1.43 1.43 1.42 | 0.00 0.00 0.00 | 0.03 0.00", "Si3 | 1.43 -1.42 1.43 | 0.00 0.00 0.00 | 0.03 0.00", "Si4 | 1.42 1.43 -1.43 | 0.00 0.00 0.00 | 0.03 0.00", "Si5 | 0.00 -2.76 0.00 | 0.00 0.01 0.00 | 0.02 0.00", "Si6 | 2.76 0.00 0.00 | -0.01 0.00 0.00 | 0.02 0.00", "Si7 | 0.00 0.00 2.76 | 0.00 0.00 -0.01 | 0.02 0.00", "Si8 | 0.00 0.00 -2.76 | 0.00 0.00 0.01 | 0.02 0.00", "Si9 | -2.76 0.00 0.00 | 0.01 0.00 0.00 | 0.02 0.00", "Si10 | 0.00 2.76 0.00 | 0.00 -0.01 0.00 | 0.02 0.00", "Si11 | 2.73 -2.73 -2.73 | -0.01 0.01 0.01 | 0.00 0.00", "Si12 | -2.73 -2.73 2.73 | 0.01 0.01 -0.01 | 0.00 0.00", "Si13 | 2.73 2.73 2.73 | -0.01 -0.01 -0.01 | 0.00 0.00", "Si14 | -2.79 -2.78 -2.79 | 0.00 0.00 0.00 | 0.04 0.00", "Si15 | -2.78 2.79 2.78 | 0.00 0.00 0.00 | 0.04 0.00", "Si16 | 2.78 2.79 -2.79 | 0.00 0.00 0.00 | 0.04 0.00"]}, "curves_in_HSE06": {"columns": "x | Q in u½Å | the cell's energy in eV above its own minimum, of Zn_Si–Si_i(+1) | of Zn_Si–Si_i(0). Brackets mark a point that the curve leaves out, as one charge's electrons are changing their state there or before it, and a dash one that wasn't obtained.", "points": ["-16.11 | -4.32 | 2.599 | 2.873", "-11.81 | -3.17 | 1.400 | 1.615", "-7.73 | -2.07 | 0.600 | 0.751", "-3.73 | -1.00 | 0.140 | 0.221", "0.00 | 0.00 | 0.000 | 0.010", "0.50 | 0.13 | 0.002 | 0.002", "1.00 | 0.27 | 0.010 | 0.000", "4.76 | 1.28 | 0.228 | 0.140", "8.78 | 2.36 | 0.775 | 0.600", "12.88 | 3.46 | 1.667 | 1.400", "17.19 | 4.61 | 2.968 | 2.600"]}, "host_crystal": {"primitive_cell_Å": ["0.0000 2.7221 -2.7221", "-2.7221 -2.7221 0.0000", "0.0000 2.7221 2.7221"], "supercell_matrix": [[-3, -6, -3], [-3, 0, 3], [-3, 0, -3]], "nearest_image_Å": 16.3, "means_over_directions_in_HSE06": {"optical_permittivity": 11.22, "static_permittivity": 11.2}, "masses_of_one_band_and_valley_in_HSE06": {"electron": {"density_of_states": 0.32, "harmonic_mean": 0.26}, "hole": {"density_of_states": 0.57, "harmonic_mean": 0.22}}}, "notes_on_the_results": {"notes_with_values_in_HSE06_unless_they_name_another_method": ["In Zn_Si–Si_i(+1), Zn has left its site.", "In Zn_Si–Si_i(0), Zn has left its site."]}, "run_times": ["HSE06 relaxation and search for lower electronic states in our DFT code, 3 runs (217 atoms): 26 to 30 s each on one H100.", "HSE06 in our DFT code: both charges' relaxations, the points of both curves, and the searches for lower electronic states (217 atoms): 241 s on one H100.", "HSE06 relaxation of the perfect supercell, and band edges in the primitive cell, in our DFT code (216 atoms): 23 s on one H200.", "HSE06 electron–phonon couplings with the band edges in our DFT code (217 atoms): 221 s on one H100.", "DD-r²SCAN in our DFT code: both charges' relaxations, the points of both curves, and the searches for lower electronic states (217 atoms): 363 s on one H100.", "DD-r²SCAN relaxation of the perfect supercell, and band edges in the primitive cell, in our DFT code (216 atoms): 19 s on one H200.", "HISS in our DFT code: both charges' relaxations, the points of both curves, and the searches for lower electronic states (217 atoms): 258 s on one H100.", "HISS relaxation of the perfect supercell, and band edges in the primitive cell, in our DFT code (216 atoms): 29 s on one H100.", "r²SCAN in our DFT code: both charges' relaxations, the points of both curves, and the searches for lower electronic states (217 atoms): 2,343 s on 32 vCPUs (AMD EPYC 9755).", "r²SCAN relaxation of the perfect supercell, and band edges in the primitive cell, in our DFT code (216 atoms): 34 s on 32 vCPUs (AMD EPYC)."]}